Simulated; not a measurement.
{"material": "amorphous Zr₇₈Ta₂₂ oxide", "nominal_atomic_percent": {"O": 67.85, "Ta": 7.07, "Zr": 25.08}, "how_its_cells_were_made": "The learned potential PET-MAD-S 1.6 cooled 6 melts of about 100 atoms (starting temperature 3500 to 4000 K) at 77 to 88 K/ps, with its pressure corrected to DFT's, to 45% of their starting temperature, and then to 300 K in a few ps. VASP, in r²SCAN+rVV10 without spin, then relaxed each glass's atoms and volume at 0 K. Springs kept the hot anions from pairing. So fast a quench leaves more disorder than a real glass has, and the composition may really crystallise or unmix.", "cells": 6, "density": {"method": "The volume that VASP's r²SCAN+rVV10 gave after the learned potential's quench.", "known_error": "It was 4% from the measured density (root mean square) in 45 oxide glasses and dense films.", "g_per_cm3": 6.14}, "thermal_conductivity": {"method": "Calculated by the harmonic theory of Allen and Feldman, in r²SCAN+rVV10 without spin, by our plane-wave PAW DFT code. That relaxed each cell's atoms again at its volume, to 0.003 eV/Å, and found its force constants by perturbation theory, at 500 eV and Γ. They were interpolated to 4×4×4 wavevectors, with the long-ranged forces of the Born charges. A mode's diffusivity sums its couplings to the others by the heat flux, and we gave that sum's delta function a Gaussian's standard deviation of 1.1 to 1.2 meV, which is four spacings of the lower half of the modes. The modes have Bose–Einstein statistics, and the structure is frozen at every temperature. Anharmonicity, the long free paths of sound waves, any electrons' heat and a film's interfaces are left out.", "known_error": "It usually reads low, and it failed its check on films. For about 55 bulk oxide glasses at room temperature, it gave a median 0.8 of the measured value, and 0.65 to 1.1 for eight in ten. About a quarter of those were measured as diffusivities, which we multiplied by our own heat capacities. For 19 oxide and nitride films the median was 0.8 too, but that range was 0.5 to 1.6, and it predicted the changes between one laboratory's films no better than assuming none. In–Zn and In–Ga–Zn oxides read 0.45 to 0.75, and no oxide of Hf or Zr could be checked. Other temperatures are nearly unchecked, and the cold values can be much lower still, as Si₃N₄'s was at 100 K.", "numerical_tests": "In tests on three to fourteen oxide cells each, other k-points, a higher cutoff or HSE06 moved the value at 300 K by under 2%. Twice the atoms moved Al₂O₃'s by 2%, and SiO₂'s by −1 ± 8%. VASP's force constants, with our own sum, agreed within 3% in two cells.", "cautions": ["Some of these results are doubtful; see the notes after them."], "at_300_k_w_per_m_k": 0.965, "its_standard_error_over_the_cells": 0.01, "by_cell_at_300_k_w_per_m_k": {"1": 0.981, "2": 0.959, "3": 0.915, "4": 1.02, "5": 0.941, "6": 0.974}, "thermal_diffusivity_at_300_k_mm2_per_s": 0.388, "by_temperature_w_per_m_k": {"100 K": 0.466, "150 K": 0.658, "200 K": 0.797, "250 K": 0.895, "300 K": 0.965, "400 K": 1.05, "500 K": 1.1, "600 K": 1.13}, "notes_on_the_results": {"cautions": ["In cells 3 and 4, some interpolated modes away from Γ are imaginary, and are left out."]}}, "minimum_thermal_conductivity": {"method": "Cahill and Pohl's formula, for comparison, with the speeds of sound from Voigt's averages of VASP's r²SCAN+rVV10 elastic constants. For those a learned potential proposed how the ions follow a strain.", "known_error": "For about 75 oxides and nitrides, the value at 300 K was a median 1.0 times the measured one, and 0.7 to 1.6 for eight in ten. Such cells' Young's moduli average about a fifth under the measured ones, so the speeds are probably a tenth low.", "longitudinal_and_transverse_speeds_km_per_s": [5.28, 2.72], "at_300_k_w_per_m_k": 0.98, "at_high_temperature_w_per_m_k": 1.1}, "thermodynamics": {"method": "Our harmonic sums over the same r²SCAN+rVV10 modes of our DFT code, at constant volume.", "known_error": "They weren't checked against measurements. They leave out anharmonicity, expansion, the glass transition and the configurational entropy.", "heat_capacity_j_per_g_k": {"100 K": 0.16, "150 K": 0.248, "200 K": 0.317, "250 K": 0.368, "300 K": 0.405, "400 K": 0.452, "500 K": 0.478, "600 K": 0.495}, "vibrational_entropy_at_300_k_j_per_k_and_mole_of_atoms": 19.2, "zero_point_energy_mev_per_atom": 69.0}, "vibrations": {"method": "Our sums over the same harmonic r²SCAN+rVV10 modes and Allen–Feldman diffusivities of our DFT code, with the cells pooled. A participation ratio is 1 where all atoms share a mode's energy equally.", "known_error": "They weren't checked against measurements. In four cells of various glasses, VASP's wavenumbers agreed within about 5 cm⁻¹ (root mean square). So small a cell describes the lowest band poorly, and overstates a localised mode's participation ratio.", "columns": ["per cent of the modes", "their mean diffusivity in mm²/s", "per cent of the conductivity at 300 K", "their mean participation ratio at Γ", "per cent of the infrared intensity at Γ, by the Born charges of every cell"], "by_wavenumber_per_cm": {"0 to 50": [1.5, 0.972, 5.0, 0.2, 0.1], "50 to 100": [5.9, 0.587, 11.8, 0.26, 0.7], "100 to 150": [8.8, 0.479, 14.1, 0.32, 1.9], "150 to 200": [9.0, 0.442, 12.9, 0.38, 3.5], "200 to 250": [8.9, 0.396, 11.0, 0.43, 7.1], "250 to 300": [8.9, 0.363, 9.6, 0.43, 10.9], "300 to 350": [8.0, 0.329, 7.3, 0.43, 12.3], "350 to 400": [7.6, 0.309, 6.2, 0.41, 13.7], "400 to 450": [7.0, 0.302, 5.2, 0.38, 10.6], "450 to 500": [7.1, 0.283, 4.5, 0.34, 11.0], "500 to 550": [6.1, 0.278, 3.5, 0.31, 8.5], "550 to 600": [5.4, 0.292, 3.0, 0.28, 5.6], "600 to 650": [3.9, 0.285, 1.9, 0.26, 5.6], "650 to 700": [2.9, 0.309, 1.4, 0.29, 2.6], "700 to 750": [3.0, 0.31, 1.2, 0.25, 1.7], "750 to 800": [2.7, 0.288, 0.9, 0.22, 2.1], "800 to 850": [2.0, 0.214, 0.4, 0.13, 1.5], "850 to 900": [0.9, 0.078, 0.1, 0.07, 0.5], "900 to 950": [0.3, 0.029, 0.0, 0.04, 0.2], "950 to 1000": [0.1, 0.013, 0.0, 0.04, 0.0]}}, "dielectric_response": {"method": "Perturbation theory in r²SCAN+rVV10 by our DFT code, on a shifted 2×2×2 mesh, with the ions' part from the harmonic modes at Γ. One soft mode can dominate that part in a cell, so these are medians over every cell.", "known_error": "These weren't themselves checked against measurements. In 356 oxide cells both constants were a median 2% above those of a method in VASP, whose static constant erred by about 25% against measured oxides. That one was 1.6 to 1.8 times too high for five of nine films with much La or Zr, and only 0.4 to 0.6 of the four highest measured constants, those of Nb₂O₅, SrTa₂O₆, LaLuO₃ and a bismuth borate.", "electronic_dielectric_constant": 4.69, "static_dielectric_constant": 23.9, "mean_born_charges_e": {"O": -2.57, "Ta": 6.0, "Zr": 5.26}}, "run_times": ["r²SCAN+rVV10 relaxation, perturbation theory with a field and Allen–Feldman sums in our DFT code, 6 runs (96 to 103 atoms): 479 to 673 s each on 16 vCPUs (AMD EPYC)."]}